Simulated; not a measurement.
{"formula": "NaTeI4", "space_group": "I-4m2", "property": "orbital make-up of the electronic states", "method": {"name": "r²SCAN+rVV10, with Löwdin's projections of the states", "program": "our DFT code", "known_error": "In our tests on 61 crystals, our DFT code and VASP agreed within 0.05 eV on a centre and 1 point on a share nine times in ten, but another choice of orbitals often changes a share by 10 to 60% of itself, and typically moves a centre by 0.1 eV, or by 0.3 for an early metal's d and 0.7 for a metal's p."}, "notes": ["Our DFT code projects the states on free atoms' orbitals, made orthogonal by Löwdin's method, and our own script averages over energy, so counts and shares are approximate.", "A shell's centre is the mean energy of the middle 80% of its filled states, over all its element's atoms, and its marks are the means around their 10% and 90% points. Its count includes its share of the bonds, so a formally empty shell has one too.", "Energies are from the Fermi level, and states are counted down to −17 eV. A shell may have gaps between its marks, so its centre is a mean and needn't be a level. Weight in a distant band can pull a mark far out, and the centre too.", "Densities of states are of both spins, and are converged to about 5%, except beside narrow peaks and in dips. Those at the Fermi level are averaged over about 0.1 eV, so beside a steep edge they take in its tail.", "The rest of the states lies in shells that aren't named, such as most elements' outer s, or in no orbital, as between the atoms. Most metals' empty p shells aren't projected on, so their neighbours' counts and shares take in part of that weight.", "These states are calculated without spin–orbit coupling, which would split I 5p and Te 5p."], "caution": "The crystal's structure or ground state is in some doubt; see the notes after the results.", "values": {"filled_shells": {"Te 5s": {"electrons_per_atom": 2.0, "centre_eV": -11.77, "lower_mark_eV": -13.7, "upper_mark_eV": -6.2}, "Te 5p": {"electrons_per_atom": 3.5, "centre_eV": null, "lower_mark_eV": null, "upper_mark_eV": -0.9}, "I 5p": {"electrons_per_atom": 5.3, "centre_eV": -1.99, "lower_mark_eV": -4.1, "upper_mark_eV": -1.0}}, "states_at_the_fermi_level_per_eV_per_atom": 0.16, "mean_states_per_eV_per_atom_in_ranges_from_the_fermi_level": {"−1.5 to 0 eV": 0.88, "−0.3 to 0 eV": 0.16, "0 to 0.3 eV": 0.16, "0 to 1.5 eV": 0.14}, "shares_at_the_fermi_level_percent": {"I 5p": 49, "Te 5p": 44, "Te 5s": 2, "the rest": 5}, "states_at_the_fermi_level_per_eV_per_atom_of_its_element": {"Te 5s": 0.019, "Te 5p": 0.42, "I 5p": 0.12}}, "structure": {"cell": {"a": 6.169, "c": 12.284}, "sites": [["Na", "2a", 0, 0, 0], ["Te", "2c", 0, 0.5, 0.25], ["I", "4e", 0, 0, 0.2551], ["I", "4f", 0, 0.5, 0.0106]], "relaxed_in": "r²SCAN+rVV10", "starting_structure": "a calculated one from the Alexandria database"}, "ground_state": {"method": "r²SCAN+rVV10", "program": "our DFT code", "energy_above_hull_meV_per_atom": 36, "magnetic_order": "none"}, "notes_on_the_results": {"notes": ["Part of Te 5p lies far down, among the s bands, which pull its lower mark down to −8.1 eV, and can pull its centre too, which comes out at −3.98 eV, so neither is given as a value.", "Within 1.5 eV of the Fermi level the density of states, per eV and atom and averaged over about 0.1 eV, is highest (2.11) at −1.05 eV. It stays above half of that from −1.98 to −0.93 eV, which reaches beyond those 1.5 eV. Within 1.5 eV of the Fermi level it is lowest (0.083) at −0.75 eV.", "The remaining notes are on the crystal's structure and ground state.", "In our runs, under 1% of the halogen-rich crystals that began from a measured structure were metals without moments. So the real crystal may distort, split its valences or take moments, and have a gap, though HSE06 seldom opened one in such a metal's own structure."]}, "run_times": {"this_property": ["Our DFT code, r²SCAN+rVV10 single point with density of states (6 atoms, 7×7×7 k-mesh, 12×12×12 k-mesh for the density of states): 18 s on 16 vCPUs (AMD EPYC)."]}}